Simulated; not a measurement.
{"formula": "Rb2CaP2O6", "space_group": "R-3m", "property": "orbital make-up of the electronic states", "method": {"name": "r²SCAN, with Löwdin's projections of the states", "program": "our DFT code", "known_error": "In our tests on 61 crystals, our DFT code and VASP agreed within 0.05 eV on a centre and 1 point on a share nine times in ten, but another choice of orbitals often changes a share by 10 to 60% of itself, and typically moves a centre by 0.1 eV, or by 0.3 for an early metal's d and 0.7 for a metal's p."}, "notes": ["Our DFT code projects the states on free atoms' orbitals, made orthogonal by Löwdin's method, and our own script averages over energy, so counts and shares are approximate.", "A shell's centre is the mean energy of the middle 80% of its filled states, over all its element's atoms, and its marks are the means around their 10% and 90% points. Its count includes its share of the bonds, so a formally empty shell has one too.", "What a shell has below the lowest energy that is counted, as in the 2s bands of N, O and F, is left out, so its count can be short.", "Energies are from the valence-band top, and states are counted down to −12 eV, or −17 for Rb 4p. A shell may have gaps between its marks, so its centre is a mean and needn't be a level. Weight in a distant band can pull a mark far out, and the centre too.", "The shares of the highest filled and the lowest empty state are means over any states that are degenerate with them. Those within 0.3 eV can differ, since a flatter band nearby can outweigh that state.", "The empty d shell of Ca is projected on for the shares, and not for the counts.", "The d shell of Ca is wide enough to take in part of the neighbours' states, so its weight in the filled states can be too high.", "These states are calculated without spin–orbit coupling, which would split Rb 4p.", "The remaining notes are on the crystal's structure and ground state.", "The gap in r²SCAN is typically 20 to 30% too narrow, by our tests."], "caution": "Some of these results are doubtful; see the notes after them.", "values": {"filled_shells": {"Rb 4p": {"electrons_per_atom": 6.0, "centre_eV": -9.29, "lower_mark_eV": -9.5, "upper_mark_eV": -9.0}, "P 3p": {"electrons_per_atom": 1.5, "centre_eV": -5.23, "lower_mark_eV": -9.1, "upper_mark_eV": -1.9}, "O 2p": {"electrons_per_atom": 5.1, "centre_eV": -2.85, "lower_mark_eV": -5.8, "upper_mark_eV": -0.9}}, "shares_within_0.3_eV_of_the_valence_band_top_percent": {"O 2p": 69, "P 3p": 11, "Ca 3d": 2, "the rest": 18}, "shares_within_0.3_eV_of_the_conduction_band_bottom_percent": {"P 3p": 10, "Ca 3d": 10, "O 2p": 4, "the rest": 77}, "shares_of_the_highest_filled_state_percent": {"O 2p": 71, "P 3p": 11, "the rest": 17}, "shares_of_the_lowest_empty_state_percent": {"P 3p": 10, "Ca 3d": 10, "O 2p": 2, "the rest": 78}}, "structure": {"cell": {"a": 5.883, "c": 17.136}, "sites": [["Rb", "6c", 0, 0, 0.2281], ["Ca", "3a", 0, 0, 0], ["P", "6c", 0, 0, 0.4362], ["O", "18h", 0.1445, 0.8555, 0.5889]], "relaxed_in": "r²SCAN", "starting_structure": "a calculated one from the Alexandria database"}, "ground_state": {"method": "r²SCAN", "program": "our DFT code", "energy_above_hull_meV_per_atom": 0, "magnetic_order": "none"}, "notes_on_the_results": {"notes": ["The highest energy at which Rb 4p holds most of the states is −9.05 eV, with no empty range between that and the next filled states.", "The rest of the states lies in shells that aren't named, such as most elements' outer s, or in no orbital, as between the atoms. At the conduction-band bottom it is so large that the named shells are a poor description. Most metals' empty p shells aren't projected on, so their neighbours' counts and shares take in part of that weight."]}, "run_times": {"this_property": ["Our DFT code, r²SCAN single point with density of states, 2 runs (11 atoms, 5×5×5 k-mesh, 12×12×12 k-mesh for the density of states): 14 to 18 s each on 16 vCPUs (Intel Xeon).", "Of these, the runs added for the analysis of the shells (methods run: r²SCAN) used 3.7 vCPU-minutes.", "Of these, the runs added for the analysis of the band edges (methods run: r²SCAN) used 4.8 vCPU-minutes.", "A calculation may also rest on runs that weren't added for it."]}}